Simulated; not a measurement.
{"property": "hyperfine couplings of a paramagnetic defect, as ESR and ENDOR would see them", "host": "wurtzite AlN", "formula": "AlN", "defect": "Sc on a site of Al next to Sc on a site of Al", "symbol": "Sc_Al–Sc_Al", "charge": -1, "spin_S": "1/2", "method": "Every coupling is calculated by DFT, and not measured, in the plane-wave PAW program VASP 6.6.1 (a patched build), with the tensors as in Szász, Hornos, Marsman and Gali (Phys. Rev. B 88, 075202). Each is under its method's name: the screened hybrid HSE06; DD-PBE0, an unscreened hybrid with a share of 1/ε∞ = 0.236 of exact exchange (with ε∞ from r²SCAN in our DFT code); the meta-GGA r²SCAN; or the GGA PBEsol. With less exact exchange a trapped carrier tends to spread further. The cell has 160 sites, on r²SCAN's lattice from our DFT code, with the Γ point alone, a cutoff of 400 eV and the PAW files Al_GW, N and Sc_sv. The starting structure and the spin came from an earlier search over sites, shapes and spins, in r²SCAN and HSE06 in our DFT code. HSE06 relaxed it at that spin, aiming at forces under 0.05 eV/Å. Each method was then made self-consistent at that one structure and spin, from HSE06's orbitals. To show the one k-point's error, which is probably smaller in the hybrids, PBEsol was also run on a 2×2×2 Monkhorst–Pack mesh. The contact term includes VASP's perturbative term for the core's polarisation at N and Sc, which VASP finds with a GGA's potential in every method. It leaves out the frozen core's polarisation at Al. The calculation is scalar-relativistic, with no spin–orbit coupling, and so has no g shift and no orbital term. It has no vibrations either. Nuclear spins, moments and abundances are from EasySpin's table, after Stone (IAEA INDC(NDS)-0658 and 0650).", "lab_check": "Couplings of a host's own d metal, or of a guest like it, with spin in its d shell are hardly checked, and may be as poor as those of other transition metals. For transition-metal guests' own nuclei, the method missed its check against 28 measured couplings: HSE06's median error in a coupling's size was 39%, with 8 within 30%. DD-PBE0's was 39%, r²SCAN's 51% and PBEsol's 48%. Even the 16 d³ and d⁵ ions of V to Fe, which have little orbital moment, were all too small in size in HSE06, by 30 to 57%. The 5 d⁷ and d⁸ ions of Co, Ni and Cu, whose orbital term is left out, were all too large, by 15 to 216%. For nuclei other than transition-metal guests' own, the method passed its check against 73 measured couplings of 45 centres: HSE06's median error in a coupling's size was 7%, with 65 within 30%. DD-PBE0's was 7%, r²SCAN's 10% and PBEsol's 19%. HSE06's median error in 16 measured quadrupole couplings' sizes was 8%, and 58 of 71 centres had the point group of their source's model. Signs weren't checked, and many of the measured values were read from abstracts or from others' tables. Another 8 measured centres have no finished calculation.", "known_error": "In tests in HSE06 on a few centres, the largest coupling of the atom with the most spin changed by up to 7% in a cell twice as large (5 centres, in SiC, AlN, Si₃N₄ and HfO₂), by up to 3% with a higher cutoff and finer grids (9 centres), and by under 1% when relaxed further (10). In the first two of those tests, weaker couplings changed by up to 11% and 6%. All of those were at the Γ point. For five more centres in smaller cells of InGaZnO₄, In₂O₃ and ZnO, three of them at a mean-value point, the higher cutoff and finer grids changed none by over 4%. In narrower gaps the spin reaches further, and the errors are larger: for Se⁺ in Si, in PBEsol, 512 sites on a mesh changed the nearest Si's coupling by about 20%, and a weaker one by over a factor of two. Each PAW file was tested on a few small radicals or free ions, against all-electron X2C in PySCF in the same functional, with the coupling's operator by our own code. Each isotope below has VASP's error in a for the worst test with s-like spin, and for the worst with pure p or d spin, whose a comes from polarisation alone, where there was such a test. Those errors are percentages of the all-electron HSE06 value, and a positive one lies on the side away from zero. With p or d spin, much of r²SCAN's and PBEsol's difference from HSE06 in a is this error in the core's treatment, so b and the atoms' spins compare the functionals more fairly. The field gradients weren't tested in that way. Quadrupole couplings of B, Zn, Ga, Ge and In may be somewhat off. Searching 61 defects again, with three times the random moves, found a lower state at 7 of their 183 stable charges (4%).", "definitions": "Couplings are for H = S·A·I, with the state's whole spin S, and include the sign of the isotope's magnetic moment. The isotropic part a is the contact term. The axial part b is half of the dipolar principal value of largest size, so an axial tensor has a + 2b along its axis and a − b across it. At g = 2, 28.0 MHz splits a line by 1 mT. Vzz is the electric field gradient's principal value of largest size, and η is |Vxx − Vyy|/|Vzz|. In the methods other than HSE06, b and Vzz are from the principal values whose axes lie nearest to HSE06's. An atom's spin is the net spin, in electrons, of all the space that is nearer to it than to any other atom, so a vacancy's is shared among its neighbours. The parts by angular momentum are those within its PAW sphere, which misses much of a diffuse orbital and can take in some of a neighbour's. Places are in Å from the defect's middle. They and the axes are in the Cartesian frame of the primitive cell below. A small v is a vacancy.", "notes": ["Spin lies in the d shell of Sc. Except in high-spin d⁵ and octahedral d³, the missing orbital term can change its couplings by up to a factor of three, or even their sign.", "The quadrupole coupling of Al may be somewhat too small, through its PAW file."], "structure_in_HSE06": {"in_words": "One Sc lies on a 4-fold site of Al, with 4 N at 2.04 to 2.12 Å. One Sc lies on a 4-fold site of Al, with 4 N at 2.04 to 2.12 Å. Those two atoms are 2.99 Å apart.", "atoms_as_element_x_y_z_spin": ["Sc 0.75 -1.29 0.00 0.30", "Sc -0.75 1.29 0.00 0.30", "N 1.02 0.59 -0.73 0.03", "N -2.48 0.40 -0.66 0.03", "N -0.89 -2.36 -0.67 0.03", "N -0.74 1.39 2.11 0.02", "N 0.83 -1.34 2.10 0.02", "N 2.51 -2.30 -0.61 0.01", "N -0.73 3.32 -0.61 0.01"]}, "spin_on_all_atoms_by_element": {"HSE06": {"Al": 0.18, "N": 0.21, "Sc": 0.61}, "DD-PBE0": {"Al": 0.18, "N": 0.21, "Sc": 0.61}, "r²SCAN": {"Al": 0.18, "N": 0.23, "Sc": 0.6}, "PBEsol": {"Al": 0.21, "N": 0.24, "Sc": 0.55}, "PBEsol on the mesh": {"Al": 0.19, "N": 0.23, "Sc": 0.59}}, "isotopes": {"⁴⁵Sc": {"I": "7/2", "γ/2π_MHz/T": 10.359, "Q_barn": -0.22, "natural_abundance_percent": 100.0, "tests_on_radicals": {"with pure d spin": {"all_electron_a_in_HSE06_MHz": -230, "VASP's_error_percent": {"HSE06": 3, "r²SCAN": -24, "PBEsol": 4}}, "with s-like spin": {"all_electron_a_in_HSE06_MHz": 1569, "VASP's_error_percent": {"HSE06": -4, "r²SCAN": 1, "PBEsol": -4}}, "VASP's_error_in_b_in_HSE06_percent": 13}}, "²⁷Al": {"I": "5/2", "γ/2π_MHz/T": 11.103, "Q_barn": 0.1466, "natural_abundance_percent": 100.0, "tests_on_radicals": {"with s-like spin": {"all_electron_a_in_HSE06_MHz": 640, "VASP's_error_percent": {"HSE06": -1, "r²SCAN": -5, "PBEsol": 0}}, "with pure p spin": {"all_electron_a_in_HSE06_MHz": -118, "VASP's_error_percent": {"HSE06": 4, "r²SCAN": 11, "PBEsol": -4}}, "VASP's_error_in_b_in_HSE06_percent": 0}}, "¹⁴N": {"I": "1", "γ/2π_MHz/T": 3.078, "Q_barn": 0.02044, "natural_abundance_percent": 99.632, "tests_on_radicals": {"with s-like spin": {"all_electron_a_in_HSE06_MHz": 127, "VASP's_error_percent": {"HSE06": 2, "r²SCAN": 13, "PBEsol": 5}}, "with pure p spin": {"all_electron_a_in_HSE06_MHz": 26.2, "VASP's_error_percent": {"HSE06": 6, "r²SCAN": 67, "PBEsol": 22}}, "VASP's_error_in_b_in_HSE06_percent": 3}}}, "about_the_shells": "No symmetry was imposed on the runs. The approximate point group has those of the crystal's operations that keep the nearby atoms within 0.07 Å (0.2 Å in a flexible network, if its bonds match), and the main spins and their couplings within 15%, in HSE06 or on a mesh if one was run. Spins and tensors are averaged over it, since the supercell and its k-point often have less symmetry than the defect. Where they split like nuclei by more than that, the group found is too low. A shell is the nuclei of one element that lie about as far from the defect's middle and whose principal values match within about 5% of the largest, by symmetry or by chance. Its values are their mean, and its place, neighbours and axis are those of one of them. Only the defect's own atoms, those with the most spin and the most strongly coupled are given, and none that lies nearly as close to the defect's image in the next cell. The values are for one frozen structure, whose spin can be gathered on fewer atoms than ESR finds. A real centre that hops or tunnels between like distortions shows their average, and one on another of the host's sites may differ.", "approximate_point_group": "Cs", "shells": [{"nucleus": "⁴⁵Sc", "count": 2, "role": "the defect's own and the one with the most spin in HSE06", "place_Å": "0.75 -1.29 0.00", "neighbours": "4 N at 2.04 to 2.12 Å", "spin_on_each_atom": {"HSE06": 0.304, "DD-PBE0": 0.304, "r²SCAN": 0.299, "PBEsol": 0.273, "PBEsol on the mesh": 0.293}, "spin_in_its_sphere_in_HSE06": {"s": 0.007, "p": 0.029, "d": 0.199}, "isotropic_a_MHz": {"r²SCAN": 62.2}, "core's_part_of_a_in_HSE06_MHz": -37.4, "axial_b_MHz": {"HSE06": 30.9, "DD-PBE0": 31.0, "r²SCAN": 30.7, "PBEsol": 28.0, "PBEsol on the mesh": 30.5}, "principal_values_in_HSE06_MHz": [100, 13.8, 1.43], "axis_of_b_in_HSE06": "0.81 -0.51 -0.27", "quadrupole_coupling_eQVzz/h_MHz": {"HSE06": -16.5, "DD-PBE0": -16.5, "r²SCAN": -16.2, "PBEsol": -15.0, "PBEsol on the mesh": -16.0}, "η_in_HSE06": 0.6}, {"nucleus": "²⁷Al", "count": 1, "place_Å": "-3.84 -2.22 2.51", "from_the_nearest_atom_with_the_most_spin_Å": 5.31, "neighbours": "4 N at 1.87 to 1.90 Å", "spin_on_each_atom": {"HSE06": 0.006, "DD-PBE0": 0.006, "r²SCAN": 0.007, "PBEsol": 0.008, "PBEsol on the mesh": 0.006}, "spin_in_its_sphere_in_HSE06": {"s": 0.002, "p": 0.002}, "isotropic_a_MHz": {"PBEsol": 29.3, "PBEsol on the mesh": 19.2}, "axial_b_MHz": {"HSE06": 0.92, "DD-PBE0": 0.93, "r²SCAN": 0.99, "PBEsol": 0.81, "PBEsol on the mesh": 0.89}, "principal_values_in_HSE06_MHz": [24.1, 21.3, 21.3], "axis_of_b_in_HSE06": "0.87 0.50 -0.03", "quadrupole_coupling_eQVzz/h_MHz": {"HSE06": 2.18, "DD-PBE0": 2.19, "r²SCAN": 2.14, "PBEsol": 2.04, "PBEsol on the mesh": 2.07}, "η_in_HSE06": 0.86}, {"nucleus": "²⁷Al", "count": 2, "place_Å": "-0.73 3.19 2.55", "from_the_nearest_atom_with_the_most_spin_Å": 3.17, "neighbours": "4 N at 1.85 to 1.90 Å", "spin_on_each_atom": {"HSE06": 0.005, "DD-PBE0": 0.005, "r²SCAN": 0.005, "PBEsol": 0.006, "PBEsol on the mesh": 0.005}, "spin_in_its_sphere_in_HSE06": {"s": 0.002, "p": 0.002}, "isotropic_a_MHz": {"PBEsol": 25.2, "PBEsol on the mesh": 17.8}, "axial_b_MHz": {"HSE06": 0.78, "DD-PBE0": 0.78, "r²SCAN": 0.8, "PBEsol": 0.62, "PBEsol on the mesh": 0.77}, "principal_values_in_HSE06_MHz": [20.9, 18.6, 18.4], "axis_of_b_in_HSE06": "0.12 0.98 0.17", "quadrupole_coupling_eQVzz/h_MHz": {"HSE06": -2.9, "DD-PBE0": -2.9, "r²SCAN": -2.77, "PBEsol": -2.63, "PBEsol on the mesh": -2.75}, "η_in_HSE06": 0.46}, {"nucleus": "²⁷Al", "count": 2, "place_Å": "-0.76 -4.06 0.01", "from_the_nearest_atom_with_the_most_spin_Å": 3.15, "neighbours": "4 N at 1.84 to 1.91 Å", "spin_on_each_atom": {"HSE06": 0.005, "DD-PBE0": 0.005, "r²SCAN": 0.005, "PBEsol": 0.005, "PBEsol on the mesh": 0.005}, "spin_in_its_sphere_in_HSE06": {"s": 0.002, "p": 0.001, "d": 0.001}, "isotropic_a_MHz": {"PBEsol": 19.0, "PBEsol on the mesh": 13.9}, "axial_b_MHz": {"HSE06": 0.7, "DD-PBE0": 0.7, "r²SCAN": 0.71, "PBEsol": 0.58, "PBEsol on the mesh": 0.62}, "principal_values_in_HSE06_MHz": [15.9, 14.0, 13.6], "axis_of_b_in_HSE06": "0.10 0.73 -0.68", "quadrupole_coupling_eQVzz/h_MHz": {"HSE06": 3.56, "DD-PBE0": 3.56, "r²SCAN": 3.47, "PBEsol": 3.4, "PBEsol on the mesh": 3.4}, "η_in_HSE06": 0.62}, {"nucleus": "¹⁴N", "count": 1, "place_Å": "-2.30 -1.33 1.95", "from_the_nearest_atom_with_the_most_spin_Å": 3.61, "neighbours": "4 Al at 1.87 to 1.92 Å", "spin_on_each_atom": {"HSE06": 0.03, "DD-PBE0": 0.03, "r²SCAN": 0.031, "PBEsol": 0.028, "PBEsol on the mesh": 0.028}, "spin_in_its_sphere_in_HSE06": {"s": 0.004, "p": 0.008}, "isotropic_a_MHz": {"PBEsol on the mesh": 10.1}, "core's_part_of_a_in_HSE06_MHz": -0.39, "axial_b_MHz": {"HSE06": 0.75, "DD-PBE0": 0.75, "r²SCAN": 0.84, "PBEsol": 0.6, "PBEsol on the mesh": 0.72}, "principal_values_in_HSE06_MHz": [13.3, 11.0, 11.0], "axis_of_b_in_HSE06": "-0.64 -0.37 0.68", "quadrupole_coupling_eQVzz/h_MHz": {"HSE06": -0.15, "DD-PBE0": -0.15, "r²SCAN": -0.15, "PBEsol": -0.13, "PBEsol on the mesh": -0.13}, "η_in_HSE06": 0.27}, {"nucleus": "²⁷Al", "count": 1, "place_Å": "-2.28 -1.32 0.02", "from_the_nearest_atom_with_the_most_spin_Å": 3.03, "neighbours": "4 N at 1.87 to 1.92 Å", "spin_on_each_atom": {"HSE06": 0.097, "DD-PBE0": 0.097, "r²SCAN": 0.096, "PBEsol": 0.088, "PBEsol on the mesh": 0.092}, "spin_in_its_sphere_in_HSE06": {"p": 0.011, "d": 0.011}, "isotropic_a_MHz": {"PBEsol": 11.7, "PBEsol on the mesh": 8.4}, "axial_b_MHz": {"HSE06": 5.93, "DD-PBE0": 5.95, "r²SCAN": 6.05, "PBEsol": 5.64, "PBEsol on the mesh": 6.15}, "principal_values_in_HSE06_MHz": [12.1, -5.73, -5.7], "axis_of_b_in_HSE06": "0.83 0.48 0.29", "quadrupole_coupling_eQVzz/h_MHz": {"HSE06": -3.64, "DD-PBE0": -3.63, "r²SCAN": -3.38, "PBEsol": -3.34, "PBEsol on the mesh": -3.31}, "η_in_HSE06": 0.45}, {"nucleus": "²⁷Al", "count": 1, "caution": "Some of these results are doubtful; see the notes after them.", "place_Å": "2.44 1.41 0.01", "from_the_nearest_atom_with_the_most_spin_Å": 3.19, "neighbours": "4 N at 1.80 to 1.91 Å", "spin_on_each_atom": {"HSE06": 0.005, "DD-PBE0": 0.005, "r²SCAN": 0.005, "PBEsol": 0.006, "PBEsol on the mesh": 0.006}, "spin_in_its_sphere_in_HSE06": {"s": 0.001, "p": 0.001, "d": 0.001}, "isotropic_a_MHz": {"HSE06": 8.98, "DD-PBE0": 9.05, "r²SCAN": 9.51, "PBEsol": 11.6, "PBEsol on the mesh": 7.07}, "axial_b_MHz": {"HSE06": 0.54, "DD-PBE0": 0.54, "r²SCAN": 0.53, "PBEsol": 0.5, "PBEsol on the mesh": 0.5}, "principal_values_in_HSE06_MHz": [10.1, 8.81, 8.08], "axis_of_b_in_HSE06": "0.37 0.21 0.90", "quadrupole_coupling_eQVzz/h_MHz": {"HSE06": 3.96, "DD-PBE0": 3.96, "r²SCAN": 3.83, "PBEsol": 3.73, "PBEsol on the mesh": 3.77}, "η_in_HSE06": 0.94, "notes_on_the_results": {"caution": ["Between the one k-point and the mesh, PBEsol differs by over a third in this shell's largest hyperfine coupling, so every method is rough there."]}}, {"nucleus": "¹⁴N", "count": 1, "place_Å": "1.02 0.59 -0.73", "from_the_nearest_atom_with_the_most_spin_Å": 2.04, "neighbours": "2 Al at 1.80 to 1.82 Å and 2 Sc at 2.04 Å", "spin_on_each_atom": {"HSE06": 0.031, "DD-PBE0": 0.031, "r²SCAN": 0.031, "PBEsol": 0.031, "PBEsol on the mesh": 0.034}, "isotropic_a_MHz": {"HSE06": -0.95, "DD-PBE0": -0.93, "r²SCAN": 0.66, "PBEsol": -0.4, "PBEsol on the mesh": -1.68}, "core's_part_of_a_in_HSE06_MHz": -0.05, "axial_b_MHz": {"HSE06": 1.24, "DD-PBE0": 1.25, "r²SCAN": 1.25, "PBEsol": 0.97, "PBEsol on the mesh": 1.11}, "principal_values_in_HSE06_MHz": [-2.44, -1.94, 1.53], "axis_of_b_in_HSE06": "0.76 0.44 -0.47", "quadrupole_coupling_eQVzz/h_MHz": {"HSE06": 0.97, "DD-PBE0": 0.97, "r²SCAN": 0.92, "PBEsol": 0.87, "PBEsol on the mesh": 0.89}, "η_in_HSE06": 0.15}], "agreement_between_methods": {"about": "Each is against HSE06. The overlap is 1 − Σ|s − s′|/Σ(|s| + |s′|) over all atoms, and is 1 where their spins are the same. The counts and the mean are over the shells above that have a principal value of 5 MHz or more in HSE06, and the mean is of the changes' sizes, in the principal value whose axis lies nearest to that of HSE06's largest. DD-PBE0 has nearly HSE06's share of exact exchange in this host, so their agreement is little test.", "DD-PBE0": {"overlap_of_the_atoms'_spins": 1.0, "shells_with_the_same_sign_of_a": "7 of 7", "same_strongest_shell": true, "mean_change_in_the_largest_principal_value_percent": 1}, "r²SCAN": {"overlap_of_the_atoms'_spins": 0.98, "shells_with_the_same_sign_of_a": "7 of 7", "same_strongest_shell": true, "mean_change_in_the_largest_principal_value_percent": 13}, "PBEsol": {"overlap_of_the_atoms'_spins": 0.92, "shells_with_the_same_sign_of_a": "7 of 7", "same_strongest_shell": true, "mean_change_in_the_largest_principal_value_percent": 32}}, "host_crystal": {"space_group": "P6_3mc", "primitive_cell_Å": ["3.1071 0.0000 0.0000", "-1.5536 2.6908 0.0000", "0.0000 0.0000 4.9789"], "supercell_matrix": [[-4, 0, 0], [1, -2, 2], [2, 5, 0]], "nearest_image_Å": 12.4}, "run_times": ["a rough start in PBEsol or PBEsol+U, an HSE06 relaxation, and the couplings in HSE06 and then in the three other methods, and in PBEsol on a mesh, in VASP (160 atoms): 5,856 s on 16 vCPUs (AMD EPYC)."]}